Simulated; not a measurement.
{"material": "amorphous Ge₃₀Sb₂₁Se₄₉", "family": "selector and phase-change alloys", "design": {"base": "Se", "second": "Sb", "second_percent": 21, "third": "Ge", "third_percent": 30, "fourth": null, "fourth_percent": 0}, "nominal_atomic_percent": {"Ge": 30.0, "Sb": 21.0, "Se": 49.0}, "method": "One cell of this glass, which learned potentials quenched from the melt and DFT then relaxed. One cell's values scatter about the glass's. The melts were cooled under a load, which was chosen to bring six trial glasses near their measured densities. So fast a quench leaves more disorder than a real glass has, and the composition may really crystallise or unmix. VASP then calculated the cells in r²SCAN+rVV10 at one k-point, without spin. A cell counts as relaxed if no force is over 0.15 eV/Å. A learned potential proposes how the ions follow a strain or a field, and directions in which it slides are pinned. That can leave one cell's modulus a fifth too high. The moduli are Voigt's averages, an upper bound. Neighbours are counted within 0.4 Å of the sum of their covalent radii but not across four-membered rings, and their means are over the atoms. The mean bond length averages each kind of bond's median. The formation energy is from the elements' crystals and molecules, whose runs had their own cutoff and k-meshes, with no correction. The electrons' responses are plain r²SCAN's. The spectrum is of independent electrons on a finer mesh, with the empty bands raised by HSE06's shift. Tauc's line is fitted where α is 100,000 to 400,000 per cm. The index is at 1550 nm, from that spectrum alone. The index leaves out the defects' absorption, below the Tauc gap or under 0.25 eV in r²SCAN. A nearly gapless cell's index can be a fifth from the others'.", "check_against_measurements": {"summary": "Against measurements on chalcogenide films and glasses, this method's mean error, and its root-mean-square error in a change, were: density 3% low and 4% (32 cases, and 1 with no value); Young's modulus 14% low and 20% (32 cases); index 7% high and 11% (18 cases); dielectric constant κ 4% high and 24% (8 cases, and 2 with no value); Tauc gap 22% low and 29% (27 cases). Over amorphous materials of all sorts, they were 1% high and 2% for 50 bond lengths, and 1% high and 13% for 53 coordination numbers. Between like materials the Tauc gap did no better than predicting no change. There were too few cases to judge dielectric constant κ. No formation energy or thermal conductivity was compared.", "properties": {"density": {"bar": "met", "least_change_taken_as_resolved": "10%"}, "Young's modulus": {"bar": "missed, with an error in a change of 20%, against a bar of 13% and 44% for predicting no change", "least_change_taken_as_resolved": "22%"}, "refractive index": {"bar": "missed, with an error in a change of 11%, against a bar of 3.5% and 22% for predicting no change", "least_change_taken_as_resolved": "13%"}, "mean bond length": {"bar": "missed, with an error in a change of 2.7% among films, against a bar of 2% and 22% for predicting no change", "least_change_taken_as_resolved": "4%"}, "mean coordination number": {"bar": "missed, with an error in a change of 13% (15% among films), against a bar of 10% and 69% for predicting no change", "least_change_taken_as_resolved": "17%"}}, "failed": {"Tauc gap, between like materials": "an error in a change of 29%, against a bar of 9% and 24% for predicting no change"}}, "atoms_in_the_cell": {"Ge": 31, "Sb": 22, "Se": 51}, "density_g_per_cm3": 4.885, "youngs_modulus_gpa": 24.449, "mean_coordination": 2.846, "mean_bond_length_angstrom": 2.54, "formation_energy_ev_per_atom": -0.12, "bulk_modulus_gpa": 17.632, "shear_modulus_gpa": 9.634, "failures": [], "structure_from_the_learned_potential": {"cubic_cell_side_angstrom": 14.366, "positions_angstrom": {"Ge": [[12.062, 10.772, 2.295], [4.961, 9.781, 11.758], [4.902, 0.515, 7.976], [8.851, 9.482, 14.067], [10.827, 3.042, 10.385], [7.998, 6.368, 7.007], [5.578, 5.069, 3.251], [8.502, 2.855, 10.999], [8.042, 2.139, 3.216], [11.338, 13.604, 4.433], [9.657, 13.188, 12.836], [11.619, 5.386, 10.136], [0.094, 8.549, 0.681], [0.235, 12.068, 9.05], [2.247, 5.838, 4.986], [12.771, 13.491, 0.637], [12.59, 1.489, 1.61], [10.735, 7.512, 0.608], [14.307, 8.639, 9.227], [4.675, 7.054, 10.391], [13.558, 5.82, 11.574], [7.216, 13.431, 4.832], [7.213, 4.876, 11.559], [11.94, 1.993, 12.347], [9.187, 13.02, 3.319], [14.22, 8.473, 4.313], [5.19, 7.273, 6.688], [8.624, 10.557, 10.72], [4.752, 13.347, 4.229], [2.886, 14.201, 10.568], [4.904, 9.337, 3.244]], "Sb": [[5.53, 12.498, 0.561], [13.979, 1.474, 8.422], [5.053, 10.683, 6.782], [14.062, 4.418, 13.8], [2.493, 10.913, 12.095], [11.446, 12.807, 6.977], [14.276, 3.023, 6.044], [4.252, 2.973, 11.874], [0.903, 1.272, 3.952], [9.187, 6.347, 2.874], [12.017, 9.95, 6.744], [8.562, 7.173, 12.013], [3.484, 2.425, 4.531], [1.676, 8.13, 12.847], [1.795, 12.56, 1.935], [2.529, 3.922, 6.81], [2.48, 4.947, 13.11], [11.129, 1.65, 8.157], [6.843, 14.189, 11.14], [14.241, 13.482, 6.803], [1.387, 4.829, 10.429], [11.124, 4.063, 6.553]], "Se": [[2.95, 1.69, 9.102], [8.28, 1.316, 12.842], [6.871, 10.966, 12.635], [8.541, 0.3, 1.711], [9.673, 10.982, 2.055], [11.174, 2.81, 0.133], [6.723, 6.853, 2.142], [3.831, 0.415, 12.696], [6.074, 2.961, 2.209], [8.818, 4.227, 7.736], [9.137, 13.012, 10.352], [0.616, 13.473, 10.969], [3.955, 14.246, 2.127], [11.922, 8.935, 3.813], [9.605, 7.11, 5.275], [14.255, 6.143, 4.629], [4.404, 12.789, 9.381], [3.368, 0.04, 5.915], [4.939, 7.562, 12.735], [5.72, 5.087, 9.664], [3.607, 11.246, 4.538], [0.194, 9.884, 6.199], [13.259, 12.514, 3.372], [11.993, 13.962, 12.406], [7.014, 12.425, 6.993], [10.074, 7.24, 9.917], [7.73, 1.33, 5.454], [6.588, 11.037, 2.351], [1.381, 9.116, 2.626], [7.172, 1.704, 9.352], [2.468, 7.065, 9.517], [13.64, 8.252, 11.734], [10.044, 5.687, 13.516], [3.444, 10.89, 0.475], [12.986, 6.699, 1.201], [6.484, 9.059, 5.291], [9.739, 3.828, 3.171], [0.786, 13.896, 0.063], [0.077, 2.935, 2.12], [5.968, 5.108, 5.601], [3.083, 7.967, 5.511], [3.215, 5.139, 2.806], [11.614, 1.527, 3.91], [14.283, 2.392, 12.121], [1.864, 10.304, 9.351], [5.976, 4.206, 13.454], [13.062, 10.42, 0.189], [5.748, 9.026, 9.586], [12.61, 10.637, 9.374], [10.409, 10.45, 12.466], [12.657, 5.6, 8.017]]}}, "structure_relaxed_by_dft": {"cubic_cell_side_angstrom": 14.494, "positions_angstrom": {"Ge": [[12.509, 10.812, 2.189], [5.021, 9.831, 11.868], [4.862, 0.54, 8.085], [9.421, 9.471, 0.172], [10.892, 2.946, 10.492], [8.207, 6.556, 6.879], [5.414, 5.549, 3.097], [8.534, 2.8, 11.099], [7.967, 2.475, 3.338], [11.239, 13.505, 4.252], [9.786, 12.989, 13.083], [11.708, 5.313, 10.268], [0.331, 8.464, 0.699], [0.287, 12.132, 9.138], [2.188, 5.975, 5.184], [13.006, 13.56, 0.585], [12.661, 1.384, 1.647], [10.821, 7.409, 0.998], [0.093, 8.624, 9.327], [4.744, 7.079, 10.432], [13.668, 5.79, 11.701], [7.108, 13.94, 4.929], [7.316, 4.883, 11.597], [12.004, 1.86, 12.477], [8.778, 13.019, 3.236], [14.446, 8.545, 4.334], [5.388, 7.407, 6.685], [8.688, 10.506, 11.015], [4.653, 13.664, 4.397], [2.821, 14.327, 10.67], [4.898, 9.314, 3.2]], "Sb": [[5.653, 12.536, 0.631], [14.064, 1.49, 8.449], [5.082, 10.879, 6.728], [14.118, 4.338, 13.931], [2.583, 10.971, 12.264], [11.564, 12.939, 6.907], [14.461, 3.049, 6.073], [4.22, 3.002, 11.87], [0.987, 1.306, 4.004], [9.085, 6.311, 2.966], [12.238, 10.102, 6.788], [8.634, 7.15, 12.211], [3.534, 2.65, 4.514], [1.814, 8.096, 12.9], [1.832, 12.598, 1.841], [2.576, 4.0, 6.883], [2.414, 4.902, 13.209], [11.199, 1.674, 8.162], [6.952, 14.245, 11.284], [14.358, 13.576, 6.878], [1.363, 4.799, 10.486], [11.216, 4.123, 6.577]], "Se": [[2.819, 1.678, 9.215], [8.285, 1.29, 12.964], [6.862, 11.008, 12.813], [8.287, 0.539, 1.928], [10.247, 11.234, 1.706], [11.249, 2.708, 0.12], [5.952, 7.428, 1.825], [3.778, 0.515, 12.78], [6.203, 3.516, 2.099], [8.904, 4.393, 7.728], [9.228, 12.981, 10.575], [0.577, 13.511, 11.096], [3.895, 14.317, 2.178], [12.189, 8.998, 3.711], [9.977, 7.136, 5.281], [14.327, 6.251, 4.89], [4.314, 12.944, 9.448], [3.291, 0.311, 6.025], [4.998, 7.543, 12.774], [5.889, 5.173, 9.65], [3.56, 11.584, 4.739], [0.285, 10.042, 6.173], [13.417, 12.616, 3.425], [12.1, 13.946, 12.61], [6.847, 12.772, 7.058], [10.19, 7.168, 10.122], [7.379, 1.771, 5.558], [6.721, 10.982, 2.317], [1.628, 8.916, 2.687], [7.206, 1.627, 9.462], [2.524, 7.016, 9.532], [13.856, 8.235, 11.844], [10.037, 5.733, 13.847], [3.555, 10.933, 0.456], [13.237, 6.727, 1.152], [6.553, 9.208, 5.259], [9.927, 3.869, 3.231], [0.894, 14.136, 0.071], [0.034, 2.861, 2.127], [6.133, 5.378, 5.376], [3.156, 8.055, 5.619], [3.001, 5.164, 2.996], [11.81, 1.338, 3.976], [14.347, 2.324, 12.211], [1.928, 10.365, 9.466], [5.961, 4.203, 13.426], [13.797, 10.561, 0.202], [5.678, 9.129, 9.65], [12.841, 10.634, 9.402], [10.592, 10.51, 12.657], [12.76, 5.573, 8.153]]}}, "run_times": ["melt and quench on a learned NEP in LAMMPS, and an anneal on PET-MAD-S 1.6, 6 runs (96 to 104 atoms): 1,001 to 1,107 s each on 4 vCPUs (AMD EPYC).", "r²SCAN+rVV10 relaxation in VASP, 6 runs (96 to 104 atoms): 637 to 1,525 s each on 16 vCPUs (AMD EPYC, Intel Xeon).", "r²SCAN response to a field in VASP, 3 runs (96 to 104 atoms): 1,897 to 4,216 s each on 16 vCPUs (AMD EPYC, Intel Xeon).", "r²SCAN+rVV10 force constants in VASP, 2 runs (96 to 104 atoms): 423 to 744 s each on 16 vCPUs (AMD EPYC, Intel Xeon).", "r²SCAN+rVV10 elastic constants in VASP, 6 runs (96 to 104 atoms): 705 to 1,530 s each on 16 vCPUs (AMD EPYC, Intel Xeon).", "HSE06 levels in VASP, 4 runs (96 to 104 atoms): 126 to 220 s each on 16 vCPUs (AMD EPYC, Intel Xeon).", "r²SCAN optical spectrum in VASP, 4 runs (96 to 104 atoms): 343 to 591 s each on 16 vCPUs (AMD EPYC, Intel Xeon).", "r²SCAN response to a field in VASP, with no result: 112 s on 16 vCPUs (AMD EPYC)."]}